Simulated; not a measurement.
{"case": "Sn in place of Si at the interface of C49-TiSi₂(131) on Si(111)", "method": "The results below are calculated by density functional theory, and not measured. Each follows the name of its functional. The learned potential PET-MAD relaxed 298 starting structures. From its lowest, r²SCAN in our DFT code (PAW, 500 eV, Gaussian smearing of 0.1 eV) relaxed 17 to 0.02 eV/Å on a shifted 3×2 k-mesh, and gave the listed sites' values on 6×4. The slab has a dipole correction. Its two ends are held, at the distance that PET-MAD's relaxation or else the clean cell gave, unless r²SCAN's stress across it was over 0.3 GPa and so reset that. HSE06, also in our DFT code, ran on the whole cell at r²SCAN's structures. Its value is its difference from r²SCAN on 3×2, added to r²SCAN's. Taking that on 2×2 instead moves the energies and shifts that are given by up to 0.01 eV. For 5 of HSE06's sites our DFT code warned that a state with a gap or unpaired electrons might lie lower, which wasn't pursued. Band edges are the bulk crystal's in the same functional, placed in the cell by the potential at its atoms. For the lower density, only each region's lowest site, and any undistorted rival of a distorted one, were relaxed again by r²SCAN in a wider cell, with spin where they had it and values on 3×3. The meshes leave a change of under about 0.03 eV between the densities unresolved. A site has spin only where a moment is given. Nothing has spin–orbit coupling.", "check_against_measurements": "This method failed its check against measurements: r²SCAN missed 14 segregation and partition energies at silicides and germanides by 0.46 eV (root mean square), against 0.28 eV for guessing zero, though nearly all of those rest on one study each and about half weren't at equilibrium. Its shifts at the lowest site missed 22 measured changes in the effective barrier, mostly at unknown densities of dopant, by 0.26 eV, against 0.29 eV for guessing no change, and had the right sign for only 11 of the 15 that were 0.1 eV or more. No measurement tested the segregation energy from the semiconductor's interior, which site is lowest, the barriers themselves, or any value in HSE06 or at the lower density.", "numerical_checks": "In 24 cases at contacts, r²SCAN single points in VASP came within 0.08 eV of our DFT code's for one segregation energy each and any shift, and a finer k-mesh moved those by up to 0.04 eV. A longer search found no lower site for that energy but for a form of Se in Si that only a dense sheet can take. A slab thinner by a fifth moved four dopants' energies at one contact by up to 0.07 eV from the semiconductor's interior and 0.13 eV from the metal's.", "limits": "This is one ordered interface at 0 K, with one dopant atom in each cell. It has no steps, dislocations, vacancies, clusters or second phases, which can dominate a real sample, and nothing tests whether so much of the dopant would dissolve.", "interface": "Calculated figures here are r²SCAN's, unless another method is named. C49-TiSi₂ (space group Cmcm, with a = 3.53, b = 13.52 and c = 3.57 Å before straining) is laid with its (131) face on Si(111), and its [1 −1 2] direction along the semiconductor's [1 0 −1]. The semiconductor has r²SCAN's own lattice, and the contact is strained to fit it, by −1.8% along that direction and +1.1% across it, with a shear strain of 1.5%. This orientation was picked because it fits a small cell, and needn't be the one in which a real film grows. The Si ends in a plane of 6 Si. The next plane has 8 Si and 4 Ti, and the one over it 8 Si and 4 Ti. The bonds from the semiconductor to the contact, up to 1.2 times the sum of the covalent radii, are 4 Si–Ti of 2.55 to 3.00 Å and 4 Si–Si of 2.40 to 2.53 Å. The slab has 29 Å of the semiconductor under 16 Å of the contact. The contact's far face is held on the strained crystal's sites, and is bare. Hydrogen closes every bond of the semiconductor's far face. The learned potential PET-MAD searched over where each crystal ends and how the two lie, with single atoms of Ti and Si added or removed, and r²SCAN relaxed 10 of its lowest structures. The lowest of those was taken. Short anneals with that potential then found no lower arrangement of the same atoms. The search may have missed a lower structure, and kept only abrupt ones, so any mixing or further reaction of the two crystals is left out. The structure wasn't compared with a measured one.", "definitions": "The segregation energy is that of the cell with Sn on the lowest site found at the interface, less that with it on the lowest found in one side's interior, both in place of Si. It is negative where the dopant prefers the interface, which reaches from about 4.7 Å under the boundary to 4.5 Å over it. The boundary is the height at which Si, below, meets C49-TiSi₂. The energies in sites count from that lowest site at the interface. Every cell is neutral and has one dopant, so in an interior too the dopants form a sheet. Its carriers can pass to the other side, 1 to 2 nm away, so that reference isn't a bulk crystal's at a set Fermi level. The shift is the doped cell's barrier for electrons less the clean cell's, from the electrostatic potential at the deep atoms of each side, so that it includes any band bending in the first 1 to 2 nm. The barrier for holes changes by as much the other way. A barrier lies between the Fermi level and a band edge of bulk Si, and is negative where the Fermi level is in that band. Sn was also tried in place of Ti or as an interstitial, with DFT only where the potential put that near the lowest. Sites that replace different atoms are compared at the chemical potentials that the crystals Si and TiSi₂ set.", "warnings": ["Some of these results are doubtful; see the notes after them."], "dopant_density_in_1e14_per_cm2": 1.3, "segregation_energy_eV": {"from the interior of Si": {"r2SCAN": -0.38, "HSE06": -0.36}, "from the interior of C49-TiSi₂": {"r2SCAN": -1.08, "HSE06": -1.1}}, "electron_barrier_shift_eV": {"r2SCAN": -0.16, "HSE06": -0.21}, "lowest_site_at_the_interface": {"relaxed_in": "r2SCAN", "place": "the second atomic layer of Si", "sort": "in place of Si", "height_over_the_boundary_A": -1.7, "neighbours": "5 Si at 2.56 to 3.17 Å and 1 Ti at 3.39 Å", "replaces_atom": 125}, "partition_energy_eV": {"inside C49-TiSi₂ less inside Si": {"r2SCAN": 0.7, "HSE06": 0.74}}, "barriers_eV": {"r2SCAN": {"clean": {"for electrons": 0.68, "for holes": 0.1}, "doped": {"for electrons": 0.52, "for holes": 0.26}}, "HSE06": {"clean": {"for electrons": 0.89, "for holes": 0.26}, "doped": {"for electrons": 0.68, "for holes": 0.47}}}, "at_a_lower_density_in_r2SCAN": {"dopant_density_in_1e14_per_cm2": 0.65, "segregation_energy_eV": {"from the interior of Si": -0.35, "from the interior of C49-TiSi₂": -1.06}, "electron_barrier_shift_eV": -0.09, "neighbours_at_the_interface": "5 Si at 2.58 to 3.14 Å and 1 Ti at 3.45 Å"}, "sites": [{"relaxed_in": "r2SCAN", "place": "the interior of Si", "sort": "in place of Si", "height_over_the_boundary_A": -14.6, "neighbours": "4 Si at 2.51 to 2.54 Å", "replaces_atom": 52, "counts_as_the_interface": false, "energy_eV": {"r2SCAN": 0.38, "HSE06": 0.36}}, {"relaxed_in": "r2SCAN", "place": "the sixth atomic layer of Si", "sort": "in place of Si", "height_over_the_boundary_A": -8.3, "neighbours": "4 Si at 2.52 to 2.55 Å", "replaces_atom": 83, "counts_as_the_interface": false, "energy_eV": {"r2SCAN": 0.34}}, {"relaxed_in": "r2SCAN", "place": "the third atomic layer of Si", "sort": "in place of Si", "height_over_the_boundary_A": -4.2, "neighbours": "4 Si at 2.53 to 2.62 Å", "replaces_atom": 116, "counts_as_the_interface": true, "energy_eV": {"r2SCAN": 0.14, "HSE06": 0.11}, "electron_barrier_shift_eV": {"r2SCAN": -0.02, "HSE06": -0.02}}, {"relaxed_in": "r2SCAN", "place": "the second atomic layer of Si", "sort": "in place of Si", "height_over_the_boundary_A": -1.9, "neighbours": "4 Si at 2.55 to 2.61 Å and 1 Ti at 3.36 Å", "replaces_atom": 117, "counts_as_the_interface": true, "energy_eV": {"r2SCAN": 0.05}, "electron_barrier_shift_eV": {"r2SCAN": -0.04}}, {"relaxed_in": "r2SCAN", "place": "the second atomic layer of Si", "sort": "in place of Si", "height_over_the_boundary_A": -1.7, "neighbours": "5 Si at 2.56 to 3.17 Å and 1 Ti at 3.39 Å", "replaces_atom": 125, "counts_as_the_interface": true, "energy_eV": {"r2SCAN": 0.0, "HSE06": 0.0}, "electron_barrier_shift_eV": {"r2SCAN": -0.16, "HSE06": -0.21}}, {"relaxed_in": "r2SCAN", "place": "the first atomic layer of Si", "sort": "in place of Si", "height_over_the_boundary_A": -1.1, "neighbours": "6 Si at 2.55 to 3.13 Å and 1 Ti at 3.35 Å", "replaces_atom": 118, "counts_as_the_interface": true, "energy_eV": {"r2SCAN": 0.02, "HSE06": 0.06}, "electron_barrier_shift_eV": {"r2SCAN": -0.01, "HSE06": -0.01}}, {"relaxed_in": "r2SCAN", "place": "the first atomic layer of C49-TiSi₂", "sort": "in place of Si", "height_over_the_boundary_A": 0.8, "neighbours": "4 Si at 2.69 to 2.94 Å and 3 Ti at 2.76 to 2.96 Å", "replaces_atom": 132, "counts_as_the_interface": true, "energy_eV": {"r2SCAN": 0.04}, "electron_barrier_shift_eV": {"r2SCAN": -0.03}}, {"relaxed_in": "r2SCAN", "place": "the interior of C49-TiSi₂", "sort": "in place of Si", "height_over_the_boundary_A": 7.8, "neighbours": "4 Si at 2.64 to 2.67 Å and 4 Ti at 2.70 to 2.77 Å", "replaces_atom": 198, "counts_as_the_interface": false, "energy_eV": {"r2SCAN": 1.08, "HSE06": 1.1}}], "change_in_an_electrons_potential_energy": {"about": "In r²SCAN, with the dopant on that lowest site: the median over the other atoms in slices of 4 Å, against the deep atoms of Si.", "height_over_the_boundary_A": [-30, -26, -21, -17, -14, -10, -6, -2, 2, 7, 10, 13, 17], "eV": [0.0, 0.0, 0.0, 0.0, 0.0, 0.0, 0.0, 0.13, 0.15, 0.16, 0.16, 0.16, 0.16]}, "structures": {"about": "Cartesian positions in Å, both relaxed in r²SCAN. The doped one has the lowest site at the interface, and began from PET-MAD's relaxed structure. Atoms count from 1.", "cell": [[-7.6993, 0.0, 0.0], [1.9248, -10.0016, 0.0], [0.0, 0.0, 61.5552]], "boundary_z": 38.29, "held_atoms": [1, 2, 8, 9, 15, 16, 22, 23, 29, 30, 36, 37, 43, 44, 45, 46, 47, 48, 187, 188, 189, 190, 191, 192, 217, 218, 219, 220, 221, 222], "clean": ["Si -0.001 -6.665 7.995", "Si -5.775 -5.553 8.755", "Si -5.774 -5.554 11.109", "Si -3.849 -4.443 11.895", "Si -3.848 -4.443 14.252", "Si -1.923 -3.332 15.037", "Si -1.922 -3.332 17.394", "Si -1.926 -3.331 7.995", "Si -0.001 -2.219 8.755", "Si 0.000 -2.220 11.109", "Si -5.774 -1.109 11.895", "Si -5.773 -1.109 14.251", "Si -1.923 -10.000 15.037", "Si -1.922 -10.000 17.394", "Si -3.851 -6.665 7.995", "Si -1.926 -5.553 8.755", "Si -1.924 -5.554 11.109", "Si 0.000 -4.443 11.895", "Si 0.002 -4.443 14.251", "Si -5.773 -3.332 15.037", "Si -5.772 -3.332 17.393", "Si -5.775 -3.331 7.995", "Si -3.851 -2.219 8.755", "Si -3.849 -2.220 11.109", "Si -1.924 -1.109 11.896", "Si -1.923 -1.109 14.252", "Si 1.927 -10.000 15.038", "Si 1.928 -10.000 17.395", "Si 1.924 -9.998 7.995", "Si -3.851 -8.887 8.755", "Si -3.849 -8.888 11.109", "Si -1.924 -7.777 11.895", "Si -1.923 -7.777 14.251", "Si 0.002 -6.666 15.036", "Si 0.003 -6.666 17.393", "Si -1.926 -9.999 7.995", "Si -0.001 -8.887 8.755", "Si 0.000 -8.888 11.109", "Si -5.774 -7.777 11.895", "Si -5.773 -7.777 14.251", "Si -3.848 -6.666 15.037", "Si -3.846 -6.667 17.394", "H -0.001 -6.665 6.500", "H -1.926 -3.330 6.500", "H -3.851 -6.664 6.500", "H -5.775 -3.331 6.500", "H 1.924 -9.999 6.500", "H -1.926 -9.999 6.500", "Si 0.003 -2.222 18.180", "Si 0.004 -2.222 20.537", "Si -5.770 -1.111 21.324", "Si -5.769 -1.111 23.682", "Si -1.919 -10.001 24.466", "Si -1.918 -10.001 26.824", "Si 0.006 -8.893 27.618", "Si 0.006 -8.895 29.979", "Si -5.766 -7.783 30.764", "Si 0.003 -8.889 18.179", "Si 0.004 -8.889 20.536", "Si -5.770 -7.778 21.322", "Si -5.769 -7.778 23.679", "Si -3.845 -6.667 24.466", "Si -3.845 -6.666 26.824", "Si -1.918 -5.554 27.604", "Si -1.917 -5.554 29.959", "Si 0.003 -4.439 30.752", "Si -3.847 -2.221 18.179", "Si -3.846 -2.222 20.535", "Si -1.921 -1.110 21.320", "Si -1.921 -1.111 23.676", "Si 1.928 -10.001 24.462", "Si 0.002 0.000 26.818", "Si -3.848 -8.892 27.601", "Si -3.850 -8.894 29.955", "Si -1.931 -7.778 30.735", "Si -3.846 -8.889 18.181", "Si -3.845 -8.889 20.538", "Si -1.920 -7.778 21.325", "Si -1.919 -7.777 23.683", "Si 0.008 -6.668 24.471", "Si 0.010 -6.669 26.831", "Si -5.766 -5.555 27.622", "Si -5.763 -5.555 29.986", "Si -3.830 -4.438 30.761", "Si -5.772 -5.556 18.177", "Si -5.770 -5.556 20.534", "Si -3.846 -4.445 21.318", "Si -3.845 -4.446 23.674", "Si -1.920 -3.335 24.456", "Si -1.918 -3.336 26.809", "Si 0.006 -2.226 27.592", "Si 0.007 -2.228 29.944", "Si -5.767 -1.122 30.720", "Si -1.921 -5.556 18.179", "Si -1.920 -5.556 20.536", "Si 0.005 -4.446 21.322", "Si 0.007 -4.447 23.679", "Si -5.767 -3.336 24.465", "Si -5.764 -3.336 26.822", "Si -3.837 -2.224 27.603", "Si -3.831 -2.224 29.959", "Si -1.905 -1.123 30.758", "Si -5.770 -7.788 33.127", "Si -3.854 -6.652 33.906", "Si -3.903 -6.689 36.279", "Si -1.950 -5.575 37.093", "Si 0.007 -4.444 33.115", "Si -5.755 -3.335 33.877", "Si -5.786 -3.346 36.238", "Si -3.890 -2.171 37.053", "Si -1.944 -7.780 33.085", "Si -0.020 -6.675 33.853", "Si -0.060 -6.722 36.193", "Si -5.875 -5.585 37.029", "Si -3.820 -4.435 33.125", "Si -1.897 -3.330 33.957", "Si -1.914 -3.309 36.369", "Si 0.056 -2.227 37.164", "Si -5.761 -1.123 33.068", "Si -3.840 -0.012 33.831", "Si -1.936 -9.962 36.165", "Si 0.005 -8.922 37.032", "Si -1.889 -1.117 33.121", "Si -7.656 -0.017 33.910", "Si -5.737 -10.000 36.276", "Si -3.818 -8.893 37.139", "Ti -4.142 -3.458 39.735", "Ti -1.058 -4.261 39.444", "Si -1.122 -6.907 39.541", "Si -4.159 -0.917 39.177", "Si -7.187 -0.156 39.555", "Si -5.681 -7.701 39.475", "Ti -3.443 -0.877 41.830", "Ti -0.305 -1.618 41.628", "Si -0.267 -4.184 41.858", "Si -1.468 -8.237 41.564", "Si -4.550 -7.464 41.687", "Si -5.000 -4.961 41.648", "Ti -0.816 -8.171 44.042", "Ti -5.354 -8.921 43.821", "Si -7.282 -1.511 44.077", "Si -0.793 -5.581 43.731", "Si -3.837 -4.792 43.884", "Si -4.284 -2.286 43.886", "Ti -3.200 -8.528 39.697", "Ti -0.054 -9.269 39.560", "Si -1.963 -1.842 39.566", "Si -3.261 -5.883 39.238", "Si -6.224 -5.092 39.356", "Si -6.692 -2.617 39.425", "Ti -2.472 -5.838 41.818", "Ti 0.650 -6.588 41.524", "Si 0.732 -9.174 41.886", "Si -2.423 -3.238 41.534", "Si -5.503 -2.484 41.699", "Si -4.032 -9.973 41.696", "Ti -1.771 -3.172 44.031", "Ti -6.324 -3.931 43.807", "Si -6.328 -6.514 44.047", "Si -1.753 -0.569 43.748", "Si -2.860 -9.793 43.906", "Si -3.324 -7.278 43.886", "Ti -0.106 -5.492 46.222", "Ti -4.654 -6.237 45.981", "Si -4.651 -8.826 46.272", "Si -0.095 -2.902 45.944", "Si -3.111 -2.116 46.107", "Si -1.643 -9.608 46.103", "Ti -7.094 -2.808 48.412", "Ti -3.942 -3.558 48.177", "Si -3.953 -6.146 48.459", "Si -7.087 -0.218 48.140", "Si -0.476 -9.437 48.313", "Si -0.933 -6.926 48.299", "Ti -6.388 -0.124 50.606", "Ti -3.233 -0.875 50.372", "Si -3.256 -3.481 50.661", "Si -4.458 -7.541 50.327", "Si 0.238 -6.755 50.512", "Si -0.220 -4.249 50.505", "Ti -3.743 -7.435 52.744", "Ti -0.620 -8.188 52.558", "Si -2.566 -0.768 52.875", "Si -3.807 -4.862 52.582", "Si -6.751 -4.078 52.733", "Si -7.208 -1.564 52.727", "Ti -3.010 -4.772 55.021", "Ti 0.145 -5.531 54.774", "Si 0.137 -8.117 55.055", "Si -3.002 -2.185 54.740", "Si -6.012 -1.404 54.901", "Si -4.552 -8.899 54.894", "Ti -1.063 -0.485 46.234", "Ti -5.611 -1.239 45.992", "Si -5.621 -3.829 46.265", "Si 0.877 -7.897 45.940", "Si -2.152 -7.116 46.106", "Si -2.609 -4.609 46.092", "Ti -6.131 -7.806 48.413", "Ti -2.978 -8.558 48.180", "Si -4.915 -1.146 48.461", "Si -6.128 -5.220 48.137", "Si -1.442 -4.439 48.309", "Si -1.895 -1.930 48.301", "Ti -5.425 -5.124 50.606", "Ti -2.271 -5.876 50.370", "Si -2.294 -8.483 50.660", "Si -5.421 -2.540 50.328", "Si -0.726 -1.754 50.511", "Si 0.745 -9.249 50.508", "Ti -4.705 -2.434 52.746", "Ti -1.583 -3.188 52.560", "Si -1.603 -5.770 52.873", "Si -2.844 -9.862 52.582", "Si -5.788 -9.079 52.732", "Si -6.245 -6.565 52.726", "Ti -2.047 -9.773 55.021", "Ti -0.817 -0.530 54.774", "Si -0.825 -3.116 55.055", "Si -2.040 -7.186 54.740", "Si -5.050 -6.405 54.901", "Si -5.515 -3.898 54.894"], "doped": ["Si -0.001 -6.665 7.907", "Si -5.775 -5.553 8.667", "Si -5.808 -5.544 11.022", "Si -3.888 -4.432 11.810", "Si -3.914 -4.426 14.167", "Si -1.993 -3.314 14.954", "Si -2.020 -3.307 17.312", "Si -1.926 -3.331 7.907", "Si -0.001 -2.219 8.667", "Si -0.034 -2.210 11.022", "Si -5.812 -1.099 11.810", "Si -5.839 -1.092 14.167", "Si -1.993 -9.982 14.954", "Si -2.020 -9.974 17.312", "Si -3.851 -6.665 7.907", "Si -1.926 -5.553 8.667", "Si -1.959 -5.544 11.022", "Si -0.038 -4.432 11.809", "Si -0.064 -4.426 14.167", "Si -5.843 -3.314 14.953", "Si -5.870 -3.307 17.311", "Si -5.775 -3.331 7.908", "Si -3.851 -2.219 8.667", "Si -3.884 -2.210 11.022", "Si -1.963 -1.099 11.810", "Si -1.989 -1.092 14.167", "Si 1.857 -9.982 14.954", "Si 1.830 -9.974 17.312", "Si 1.924 -9.998 7.907", "Si -3.851 -8.887 8.667", "Si -3.884 -8.878 11.022", "Si -1.963 -7.766 11.809", "Si -1.989 -7.760 14.167", "Si -0.068 -6.648 14.953", "Si -0.095 -6.641 17.311", "Si -1.926 -9.999 7.907", "Si -0.001 -8.887 8.667", "Si -0.034 -8.878 11.022", "Si -5.812 -7.766 11.810", "Si -5.839 -7.760 14.167", "Si -3.918 -6.648 14.954", "Si -3.945 -6.641 17.312", "H -0.001 -6.665 6.412", "H -1.926 -3.330 6.412", "H -3.851 -6.664 6.412", "H -5.775 -3.331 6.413", "H 1.924 -9.999 6.412", "H -1.926 -9.999 6.412", "Si -0.099 -2.195 18.099", "Si -0.126 -2.188 20.457", "Si -5.904 -1.076 21.244", "Si -5.930 -1.071 23.602", "Si -2.086 -9.959 24.389", "Si -2.113 -9.953 26.748", "Si -0.190 -8.843 27.533", "Si -0.218 -8.838 29.891", "Si -5.999 -7.731 30.693", "Si -0.099 -8.862 18.098", "Si -0.126 -8.855 20.456", "Si -5.904 -7.743 21.243", "Si -5.930 -7.736 23.601", "Si -4.009 -6.625 24.391", "Si -4.035 -6.619 26.751", "Si -2.112 -5.502 27.528", "Si -2.135 -5.491 29.883", "Si -0.215 -4.383 30.683", "Si -3.949 -2.195 18.098", "Si -3.976 -2.188 20.456", "Si -2.055 -1.075 21.241", "Si -2.083 -1.068 23.599", "Si 1.764 -9.959 24.384", "Si -0.189 0.047 26.740", "Si -4.045 -8.844 27.532", "Si -4.074 -8.838 29.891", "Si -2.150 -7.715 30.650", "Si -3.948 -8.863 18.099", "Si -3.975 -8.855 20.458", "Si -2.054 -7.743 21.245", "Si -2.080 -7.736 23.605", "Si -0.158 -6.625 24.391", "Si -0.183 -6.618 26.751", "Si -5.961 -5.509 27.546", "Si -5.983 -5.502 29.911", "Si -4.057 -4.383 30.688", "Si -5.874 -5.529 18.097", "Si -5.901 -5.522 20.455", "Si -3.979 -4.411 21.241", "Si -4.006 -4.405 23.598", "Si -2.087 -3.290 24.383", "Si -2.115 -3.283 26.739", "Si -0.190 -2.177 27.519", "Si -0.217 -2.172 29.872", "Si -6.011 -1.060 30.678", "Si -2.024 -5.529 18.098", "Si -2.050 -5.522 20.456", "Si -0.130 -4.410 21.243", "Si -0.156 -4.404 23.602", "Si -5.933 -3.294 24.387", "Si -5.959 -3.290 26.746", "Si -4.043 -2.172 27.535", "Si -4.071 -2.165 29.896", "Si -2.138 -1.064 30.667", "Si -6.035 -7.726 33.060", "Si -4.109 -6.600 33.814", "Si -4.115 -6.655 36.163", "Si -2.247 -5.458 36.982", "Si -0.232 -4.376 33.046", "Si -6.002 -3.274 33.841", "Si -5.973 -3.333 36.206", "Si -4.087 -2.085 36.969", "Si -2.189 -7.702 32.996", "Si -0.274 -6.604 33.800", "Si -0.316 -6.563 36.151", "Si -6.045 -5.568 36.991", "Si -4.074 -4.373 33.050", "Si -2.149 -3.265 33.863", "Si -2.157 -3.246 36.252", "Si -0.173 -2.464 37.284", "Si -6.049 -1.054 33.042", "Si -4.109 0.069 33.728", "Si -2.230 -9.908 36.047", "Si -0.581 -8.665 37.127", "Si -2.170 -1.059 33.024", "Si -7.979 0.054 33.855", "Sn -6.042 -9.965 36.545", "Si -3.887 -8.740 37.202", "Ti -4.073 -3.503 39.737", "Ti -0.948 -4.284 39.420", "Si -0.975 -6.916 39.534", "Si -4.058 -0.925 39.118", "Si -7.048 -0.184 39.569", "Si -5.590 -7.710 39.479", "Ti -3.379 -0.879 41.823", "Ti -0.242 -1.635 41.597", "Si -0.199 -4.202 41.843", "Si -1.373 -8.256 41.500", "Si -4.471 -7.478 41.680", "Si -4.928 -4.968 41.672", "Ti -0.759 -8.180 44.022", "Ti -5.295 -8.931 43.806", "Si -7.230 -1.521 44.062", "Si -0.737 -5.591 43.720", "Si -3.773 -4.802 43.885", "Si -4.224 -2.291 43.888", "Ti -3.121 -8.550 39.678", "Ti 0.083 -9.320 39.477", "Si -1.928 -1.899 39.556", "Si -3.147 -5.934 39.207", "Si -6.112 -5.156 39.356", "Si -6.588 -2.684 39.481", "Ti -2.408 -5.848 41.803", "Ti 0.739 -6.601 41.537", "Si 0.813 -9.191 41.846", "Si -2.365 -3.251 41.533", "Si -5.434 -2.494 41.703", "Si -3.956 -9.982 41.701", "Ti -1.715 -3.178 44.019", "Ti -6.264 -3.940 43.798", "Si -6.272 -6.527 44.040", "Si -1.694 -0.574 43.726", "Si -2.796 -9.801 43.901", "Si -3.260 -7.289 43.877", "Ti -0.062 -5.496 46.215", "Ti -4.604 -6.246 45.971", "Si -4.612 -8.836 46.263", "Si -0.047 -2.907 45.935", "Si -3.063 -2.121 46.100", "Si -1.593 -9.614 46.091", "Ti -7.060 -2.814 48.407", "Ti -3.905 -3.563 48.169", "Si -3.919 -6.154 48.452", "Si -7.052 -0.224 48.133", "Si -0.439 -9.446 48.305", "Si -0.899 -6.931 48.291", "Ti -6.366 -0.127 50.602", "Ti -3.207 -0.880 50.366", "Si -3.235 -3.486 50.657", "Si -4.434 -7.544 50.321", "Si 0.262 -6.760 50.506", "Si -0.197 -4.252 50.502", "Ti -3.732 -7.436 52.742", "Ti -0.606 -8.190 52.555", "Si -2.556 -0.771 52.874", "Si -3.795 -4.863 52.580", "Si -6.738 -4.082 52.731", "Si -7.197 -1.566 52.725", "Ti -3.010 -4.772 55.021", "Ti 0.145 -5.531 54.774", "Si 0.137 -8.117 55.055", "Si -3.002 -2.185 54.740", "Si -6.012 -1.404 54.901", "Si -4.552 -8.899 54.894", "Ti -1.020 -0.496 46.222", "Ti -5.565 -1.246 45.980", "Si -5.575 -3.836 46.258", "Si 0.917 -7.905 45.931", "Si -2.102 -7.126 46.095", "Si -2.562 -4.616 46.087", "Ti -6.097 -7.812 48.406", "Ti -2.941 -8.564 48.171", "Si -4.882 -1.152 48.455", "Si -6.090 -5.225 48.129", "Si -1.406 -4.444 48.303", "Si -1.860 -1.933 48.296", "Ti -5.403 -5.129 50.601", "Ti -2.246 -5.881 50.364", "Si -2.273 -8.487 50.657", "Si -5.396 -2.543 50.323", "Si -0.700 -1.759 50.506", "Si 0.768 -9.252 50.503", "Ti -4.694 -2.436 52.743", "Ti -1.569 -3.190 52.556", "Si -1.593 -5.772 52.872", "Si -2.831 -9.865 52.579", "Si -5.775 -9.080 52.729", "Si -6.233 -6.567 52.724", "Ti -2.047 -9.773 55.021", "Ti -0.817 -0.530 54.774", "Si -0.825 -3.116 55.055", "Si -2.040 -7.186 54.740", "Si -5.050 -6.405 54.901", "Si -5.515 -3.898 54.894"]}, "notes_on_the_results": {"warnings": ["In r²SCAN a site in the first atomic layer of Si is only 0.02 eV over the interface's lowest and gives a shift of −0.01 eV, so the shift hangs on which is taken.", "In r²SCAN a site in the first atomic layer of C49-TiSi₂ is only 0.04 eV over the interface's lowest and gives a shift of −0.03 eV, so the shift hangs on which is taken.", "In r²SCAN a site in the second atomic layer of Si is only 0.05 eV over the interface's lowest and gives a shift of −0.04 eV, so the shift hangs on which is taken."]}, "run_times": ["r²SCAN relaxation in our DFT code, 18 runs (222 to 223 atoms): 263 to 622 s each on 16 vCPUs (AMD EPYC).", "search of the dopant's sites with the learned potential PET-MAD (222 atoms): 1,659 s on 16 vCPUs (AMD EPYC).", "r²SCAN single point in our DFT code, 26 runs (2 to 222 atoms): 3 to 855 s each on 16 vCPUs (AMD EPYC, Intel Xeon).", "HSE06 single point in our DFT code, 12 runs (222 atoms): 228 to 423 s each on 32 vCPUs (AMD EPYC).", "r²SCAN relaxation in our DFT code, 4 runs (444 atoms): 405 to 632 s each on 32 vCPUs (AMD EPYC).", "r²SCAN single point in our DFT code, 4 runs (444 atoms): 325 to 820 s each on 32 vCPUs (AMD EPYC).", "r²SCAN band edges of a bulk crystal in our DFT code, 2 runs (2 atoms): 5 s each on 16 vCPUs (AMD EPYC).", "HSE06 single point in our DFT code (222 atoms): 676 s on 60 vCPUs (Intel Xeon).", "HSE06 band edges of a bulk crystal in our DFT code (2 atoms): 7 s on 16 vCPUs (AMD EPYC)."]}